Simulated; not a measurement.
{"formula": "V2Mo2Al", "space_group": "C2/m", "property": "plasma frequency and Fermi velocity", "method": {"name": "r²SCAN", "program": "The DFT code and BoltzTraP2 26.3.1", "known_error": "In our tests on 28 metals, its plasma frequencies missed the measured ones by 13% in the median and were mostly too high, most of all in the magnets Fe and FeSn, at 1.7 and 2.6 times the measured."}, "notes": ["BoltzTraP2 interpolated the bands from 2961 irreducible k-points. The sums over the Fermi surface are at 300 K, without spin–orbit coupling. The plasma frequency is Drude's, unscreened. All electrons are taken to have one mean free path λ, which isn't calculated. Correlations that make electrons heavier are left out.", "These are the figures of the magnetic order that is given, and can change much with that order."], "caution": "The crystal's structure or ground state is in some doubt; see the notes after the results.", "structure": {"cell": {"a": 12.925, "b": 4.31, "c": 2.644, "beta": 97.94}, "sites": [["V", "4i", 0.3989, 0, 0.5669], ["Mo", "4i", 0.1987, 0, 0.8036], ["Al", "2a", 0, 0, 0]], "relaxed_in": "r²SCAN", "starting_structure": "a calculated one from the Alexandria database"}, "values": {"plasma_frequency_eV": 2.98, "rms_fermi_velocity_1e5_m_per_s": 2.97, "resistivity_times_mean_free_path_1e-16_ohm_m2": 18.0, "lowest_plasma_frequency_eV": 2.37, "highest_plasma_frequency_eV": 3.7, "resistivity_times_mean_free_path_along_best_axis_1e-16_ohm_m2": 13.0, "resistivity_times_mean_free_path_along_worst_axis_1e-16_ohm_m2": 25.3}, "ground_state": {"method": "r²SCAN", "program": "dft", "energy_above_hull_meV_per_atom": 99, "magnetic_order": "antiferromagnetic", "kind_of_order_is_decided_in_this_method": false}, "notes_on_the_results": {"notes": ["The plasma frequency is 3.70 eV at 10° from c, 2.70 along b and 2.37 at 10° from the normal to the bc plane, with a root mean square of 2.98. On their own k-mesh, these sums have 0.56 states per eV and atom at the Fermi level.", "The resistivity times λ is 13.0 × 10⁻¹⁶ Ω m² at 12° from c, 19.8 along b and 25.3 at 12° from the normal to the bc plane, with a harmonic mean of 18.0.", "The remaining notes are on the crystal's structure and ground state.", "The magnetic order is undecided, since the lowest states are too close to rank with confidence. Only some starts reach its moments, and DFT often gives such a metal moments that the real one lacks, so this one's may not be real."]}, "run_times": {"this_property": ["r²SCAN single point with band energies, 11 runs (10 atoms, 672 k-points, spin-polarised): from 29 s (bands at 384 k-points) to 87 s (bands at 740 k-points) on 16 vCPUs (Intel Xeon), summing to 9.2 min.", "BoltzTraP2, band interpolation and Boltzmann transport, 4 runs (10 atoms, 12 bands): from 4 s (164 irreducible k-points) to 43 s (2,961 irreducible k-points) on 4 vCPUs (AMD EPYC), summing to 58 s.", "Together these used 2.5 vCPU-hours."]}}